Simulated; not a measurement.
{"step": "N2H4* → 2 NH2*", "face": "ε-TaN(10-11)", "about": "Part of a network of reactions for the thermal atomic layer deposition of TaN on itself. The slab was cut from the crystal at rev-vdW-DF2's lattice (a = 5.210, c = 2.913 Å), and is 9.2 Å thick, with its lowest 58% of atoms held and N outermost. In rev-vdW-DF2 it had the lowest surface energy of 12 endings with the film's own formula, of 4 low-index faces that aren't polar, each in its smallest cell. In rev-vdW-DF2's tests of this slab with Cl, CO and an adatom, a finer k-mesh than the energies' moved an energy of adsorption by up to 0.02 eV (0.7%), a wider cell (where the site was the same) by 0.006 eV (0.3%), and more held layers by 0.03 eV (1.1%), where the percentages are of those energies' mean size. Vibrations are taken on a rigid slab, so by the reduced mass the stretch of a bond to one of its N, other than H's, can be a quarter or more too low. The film is taken to be this form of the crystal, though it may grow in another, or be amorphous.", "method": "Plane-wave PAW DFT in our DFT code. rev-vdW-DF2 made the structures and vibrations, from starts that learned potentials proposed, and r²SCAN+rVV10, optB88-vdW and RPBE are single points on those structures. optB88-vdW is close kin to rev-vdW-DF2, so their agreement shows little, and RPBE has no dispersion, so it binds large fragments too weakly. A star marks what is adsorbed. Each fragment is alone in its cell on a clean face, where a film that grows is crowded and rough. Energies are electronic, with no zero-point energy unless they say so. The slab is Ta48N48, with its lowest 56 atoms held, in a cell of 1.12 nm² by 25 Å, with a dipole correction. Its k-mesh is 2×2 shifted for structures and 3×3 shifted for energies, which are extrapolated from a Gaussian smearing of 0.2 eV. Each energy had a search for lower electronic states. rev-vdW-DF2's also tested for a magnet, and the other methods have spin only where it found one. Wavenumbers are with the slab held still, so by the reduced mass the stretch of a bond to one of its atoms is too low, by up to about half where that atom is much the lighter. Reactants and products are each at their lowest found, and apart, from runs that aren't among those timed here. Free molecules and solids were relaxed in rev-vdW-DF2 too, in cells and meshes of their own, and each method has one cutoff for them and the slab. Atoms count as bonded within 1.22 times the sum of their covalent radii plus 0.1 Å, and hollows of different stacking aren't told apart.", "search": "The learned potential PET-MAD began 18 scans and 40 guesses with the bonds half made, and refined the lowest, which it also tried at 24 other places. Another learned potential climbed from 32 copies of the lowest tops. DFT tried 2 of the lowest paths, and a lower one may exist. Moves between sites and conformers are taken to be faster than the step. One calculator jumped between all these structures, which is the likely cause of any warning on its trajectory's energy.", "known_errors": ["Against 15 barriers of small molecules on Ru, Rh, Ir and NiAl, derived from measurements (three are those of functionals that match molecular beams, one of them RPBE), the mean absolute error was 0.41 eV (46% of the mean size) in rev-vdW-DF2, 0.50 (55%) in r²SCAN+rVV10, 0.35 (39%) in optB88-vdW and 0.16 (18%) in RPBE. On average rev-vdW-DF2 put the 7 from the gas 0.56 eV (77%) too low, the 5 splittings on the surface 0.29 eV (31%) too low and the 3 recombinations 0.28 eV (22%) too high. In rev-vdW-DF2, 29 differences between them of over 0.2 eV (0.87 on average) were 58% off, and 86% had the right sign. So rev-vdW-DF2 missed our pass mark (0.2 eV and 25%, with differences under 50% off and 85% right in sign). RPBE met it. Trends between faces are barely tested. No measured case had a halogen, a precursor or a large ligand, or was on Mo or a silicide.", "A random 162 steps were searched again on PET-MAD alone, about three times as hard and from another seed. In rev-vdW-DF2 its top was over 0.1 eV lower (about 14% of a typical barrier) in 24, and that much higher in 11. Only 10 of the lower ones were converged saddles that lead to the products, and those were at most 0.5 eV lower.", "As a test of the program alone, VASP made r²SCAN+rVV10 single points on the same structures for 1099 steps of smaller fragments without spin. Its barriers differed from our DFT code's by a mean 0.004 eV (0.6% of their mean size), and by at most 0.03."], "outcome": "The top is a saddle that was converged on DFT's forces, with a negative curvature along its mode. DFT relaxations from its two sides gave the structures before and after it. Those could stop at 0.05 eV/Å, so either may be a shelf and no true minimum.", "top_above_the_reactants_eV": {"rev-vdW-DF2": 0.27, "r²SCAN+rVV10": 0.33, "optB88-vdW": 0.24, "RPBE": 0.28, "range": "0.09 eV, 32% of their mean size (0.09 eV without RPBE)"}, "top_above_the_free_molecule_eV": {"rev-vdW-DF2": -1.76, "r²SCAN+rVV10": -1.9, "optB88-vdW": -1.82, "RPBE": -0.89, "range": "1.01 eV, 63% of their mean size (0.14 eV without RPBE)", "signs": "agree"}, "reaction_energy_eV": {"rev-vdW-DF2": -3.77, "r²SCAN+rVV10": -4.01, "optB88-vdW": -3.88, "RPBE": -3.75, "range": "0.26 eV, 7% of their mean size (0.24 eV without RPBE)", "signs": "agree"}, "rates": {"about": "By transition-state theory, at kT/h over the highest in free energy of the top and the two sides, with no tunnelling, diffusion or count of equivalent paths. Where two fragments meet, a constant is per site, and is to be multiplied by both coverages. The adsorbate's atoms vibrate harmonically on a rigid slab, with imaginary modes and those under 50 cm⁻¹ raised to that, which understates the entropy of what is loosely bound.", "°C": [200, 300, 400], "forward": {"rev-vdW-DF2_zero_point_change_to_the_top_eV": -0.1, "rev-vdW-DF2_prefactor_over_the_top_at_300_°C_per_s": "1.2e+13", "log10_rate_constant_per_s": {"rev-vdW-DF2": [11.1, 11.5, 11.8], "r²SCAN+rVV10": [10.5, 11.0, 11.4], "optB88-vdW": [11.5, 11.8, 12.1], "RPBE": [11.0, 11.5, 11.8], "range": [1.0, 0.8, 0.7], "range_without_RPBE": [1.0, 0.8, 0.7]}}, "backward": {"rev-vdW-DF2_zero_point_change_to_the_top_eV": -0.01, "rev-vdW-DF2_prefactor_over_the_top_at_300_°C_per_s": "1.6e+13", "log10_rate_constant_per_s": {"rev-vdW-DF2": [-29.8, -22.3, -17.0], "r²SCAN+rVV10": [-33.0, -24.9, -19.2], "optB88-vdW": [-30.6, -22.9, -17.5], "RPBE": [-29.7, -22.2, -16.9], "range": [3.3, 2.7, 2.3], "range_without_RPBE": [3.2, 2.6, 2.2]}}, "from_the_gas": {"about": "Of an ideal gas that is trapped at every collision, and then either leaves or takes this step, on 15 sites a nm².", "collisions_per_site_and_s_at_10_Pa": [14000.0, 13000.0, 12000.0], "log10_chance_per_collision": {"rev-vdW-DF2": [0.0, 0.0, 0.0], "r²SCAN+rVV10": [0.0, 0.0, 0.0], "optB88-vdW": [0.0, 0.0, 0.0], "RPBE": [0.0, 0.0, 0.0], "range": [0.0, 0.0, 0.0], "range_without_RPBE": [0.0, 0.0, 0.0]}}}, "in_rev-vdW-DF2": {"apart": {"N2H4*": "N to 1 Ta (×2)", "NH2*": "N to 2 Ta"}, "along_the_path": {"before": {"eV_against_the_top_on_the_structures_mesh": -0.26, "parting_N1–N4_Å": 1.46, "bonded": "N to 1 Ta (×2)"}, "top": {"eV_against_the_top_on_the_structures_mesh": 0.0, "parting_N1–N4_Å": 1.72, "bonded": "N to 1 Ta (×2)"}, "after": {"eV_against_the_top_on_the_structures_mesh": -4.01, "parting_N1–N4_Å": 5.2, "bonded": "N to 2 Ta (×2)"}}, "at_the_top": {"bonds_to_the_slab_Å": {"N1–Ta(s)": [2.31], "N4–Ta(s)": [2.2]}, "own_bonds_Å": {"N1–H2": 1.04, "N1–H3": 1.03, "N1–N4": 1.72, "N4–H5": 1.03, "N4–H6": 1.03}, "bader_charge_e": -0.19, "bader_charges_e": {"N1": -0.83, "H2": 0.36, "H3": 0.37, "N4": -0.87, "H5": 0.38, "H6": 0.41}, "work_function_eV": {"clean": 4.28, "with_it": 3.37}, "d_band_centre_of_the_bonded_atoms_when_clean_eV": 0.88, "largest_move_of_a_slab_atom_Å": 0.09, "wavenumbers_cm-1": "662i 134 152 186 297 390 527 613 918 951 1024 1105 1458 1479 3203 3300 3341 3407", "structure_Å": "N1 0.00 0.00 1.24; H2 -0.63 -0.26 2.03; H3 0.93 -0.41 1.40; N4 0.38 1.67 1.38; H5 0.85 1.81 2.29; H6 -0.58 2.04 1.44; Ta(s) -0.94 -0.42 -0.83; Ta(s) 1.34 2.29 -0.50"}}, "notes": ["No barrier was sought between the gas and its adsorbed state."], "run_times": ["a search for a fragment's poses with the learned potential PET-MAD (102 atoms): 249 s on 16 vCPUs (AMD EPYC).", "a search for a step's saddles with the learned potential PET-MAD (102 atoms): 1,424 s on 16 vCPUs (Intel Xeon).", "rev-vdW-DF2 search for a saddle and its ends in our DFT code, with the learned potential PET-MAD choosing the steps (102 atoms): 1,689 s on 16 vCPUs (AMD EPYC).", "rev-vdW-DF2 relaxation of a slab in our DFT code (96 atoms): 72 s on 16 vCPUs (AMD EPYC).", "rev-vdW-DF2 single point on a slab in our DFT code, with a search for lower electronic states, 3 runs (96 to 102 atoms): 51 to 1,790 s each on 16 vCPUs (Intel Xeon).", "r²SCAN+rVV10 single point on a slab in our DFT code, with a search for lower electronic states, 2 runs (96 to 102 atoms): 373 to 514 s each on 16 vCPUs (Intel Xeon).", "optB88-vdW single point on a slab in our DFT code, with a search for lower electronic states, 2 runs (96 to 102 atoms): 78 to 156 s each on 16 vCPUs (AMD EPYC, Intel Xeon).", "RPBE single point on a slab in our DFT code, with a search for lower electronic states, 2 runs (96 to 102 atoms): 98 to 153 s each on 16 vCPUs (AMD EPYC, Intel Xeon).", "searches for saddles and their ends with a learned potential, and not DFT (102 atoms): 21 s on one shared H100.", "rev-vdW-DF2 force constants of an adsorbate by finite differences in our DFT code (102 atoms): 812 s on 16 vCPUs (AMD EPYC)."]}